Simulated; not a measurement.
{"formula": "Bi2Mo2O9", "space_group": "P2_1/c", "property": "the phonon spectrum, its stability, and the vibrational entropy and zero-point energy", "method": {"name": "harmonic phonons, starting from the crystal as relaxed in r²SCAN", "program": "dft", "settings": {"functional": "r2SCAN"}, "run_in": "r²SCAN", "as_run": ["Harmonic phonons with r²SCAN, by frozen waves at 2 distinct wavevectors, interpolated by phonopy from a superlattice that is at least 16 Å across. The LO–TO splitting is from Born charges and ε∞ found by perturbation theory with r²SCAN."], "by_quantity": ["standard entropy: r²SCAN, harmonic, at 298 K", "heat capacity: r²SCAN, harmonic, at constant volume, at 298 K", "highest phonon at Γ without LO–TO splitting: r²SCAN, harmonic"], "in_general": "Force constants come from frozen waves, after relaxing the crystal again if the functional is another, and the LO–TO splitting from Born charges. Anharmonicity is left out, so a structure that heat keeps stable can have imaginary modes. Soft modes depend strongly on the cell, and therefore on the functional. Nine in ten simple crystals' entropies lie within 6% of measured ones (76 tests; CRC Handbook; Robie and Hemingway, 1995). The DFT code gives the forces and Born charges. Our own scripts find the force constants and frequencies at the calculated wavevectors. phonopy interpolates between them, and the scripts sum over its modes."}, "notes": ["Harmonic phonons with r²SCAN, by frozen waves at 2 distinct wavevectors, interpolated by phonopy from a superlattice that is at least 16 Å across. The LO–TO splitting is from Born charges and ε∞ found by perturbation theory with r²SCAN.", "Dispersion: the lowest and highest modes' frequencies in cm⁻¹ along three lines from Γ, in the reciprocal axes of the conventional cell, up to the wave that doubles the primitive cell. A point with * is interpolated. At ζ = 0 the modes have the field of a long wave along that line."], "values": {"has_no_imaginary_phonon_by_r²SCAN": true, "lowest_optical_phonon_at_Γ_(negative_if_imaginary)_by_r²SCAN_in_cm⁻¹": 35, "highest_phonon_at_Γ_without_the_LO_shift_by_r²SCAN_in_cm⁻¹": 922, "lowest_phonon_among_the_waves_that_double_the_cell_(negative_if_imaginary)_by_r²SCAN_in_cm⁻¹": 35, "most_imaginary_phonon_(negative_or_0_if_there_is_none)_by_r²SCAN_in_cm⁻¹": 0, "top_of_the_phonon_spectrum_by_r²SCAN_in_cm⁻¹": 925, "mean_phonon_frequency_by_r²SCAN_in_cm⁻¹": 341, "ratio_of_the_lowest_phonon_gap's_upper_edge_to_its_lower_(1_if_there_is_no_gap)_by_r²SCAN": 1.03, "zero-point_energy_by_r²SCAN_in_meV_per_atom": 63.5, "vibrational_entropy_at_298_K_by_r²SCAN_in_J/(K·mol_of_atoms)": 24.9, "harmonic_heat_capacity_at_298_K_by_r²SCAN_in_J/(K·mol_of_atoms)": 19.3}, "structure": {"cell": {"a": 11.875, "b": 10.834, "c": 16.846, "beta": 134.59}, "sites": [["Bi", "4e", 0.0036, 0.1232, 0.2438], ["Bi", "4e", 0.3394, 0.6219, 0.2527], ["Bi", "4e", 0.3455, 0.6231, 0.6038], ["Bi", "4e", 0.3571, 0.1205, 0.5998], ["Mo", "4e", 0.0042, 0.6259, 0.921], ["Mo", "4e", 0.0069, 0.6283, 0.5889], ["Mo", "4e", 0.3277, 0.6225, 0.9172], ["Mo", "4e", 0.3373, 0.1323, 0.9206], ["O", "4e", 0.0817, 0.2427, 0.6798], ["O", "4e", 0.0824, 0.5073, 0.8993], ["O", "4e", 0.0925, 0.0075, 0.9067], ["O", "4e", 0.0981, 0.7425, 0.6953], ["O", "4e", 0.1372, 0.2057, 0.0364], ["O", "4e", 0.1491, 0.0549, 0.5988], ["O", "4e", 0.157, 0.5645, 0.6014], ["O", "4e", 0.1687, 0.6876, 0.0577], ["O", "4e", 0.207, 0.5126, 0.8088], ["O", "4e", 0.2158, 0.2536, 0.8984], ["O", "4e", 0.2177, 0.743, 0.9086], ["O", "4e", 0.2246, 0.0122, 0.8218], ["O", "4e", 0.4297, 0.5451, 0.0437], ["O", "4e", 0.443, 0.067, 0.0559], ["O", "4e", 0.4541, 0.692, 0.9066], ["O", "4e", 0.4586, 0.1866, 0.9044], ["O", "4e", 0.4672, 0.7366, 0.7529], ["O", "4e", 0.4735, 0.0074, 0.7478]], "relaxed_in": "r²SCAN", "starting_structure": "a measured one from the Crystallography Open Database"}, "notes_on_the_results": {"notes": ["Stability: no mode is imaginary at the wavevectors that were calculated, and the interpolation finds none between them, though it can miss a weak instability to a uniform strain.", "At Γ the optical modes are at 35, 37, 38, 40, 42, 43, 44, 44, 46, 46, 47, 51, 52, 53, 54, 55, 58, 59, 61, 62, 62, 63, 63, 65, 66, 67, 67, 69, 70, 70, 71, 72, 73, 74, 75, 75, 76, 76, 77, 80, 81, 81, 82, 83, 83, 85, 87, 87, 87, 88, 88, 90, 92, 92, 95, 96, 97, 98, 101, 101, 102, 103, 103, 104, 105, 107, 107, 109, 112, 113, 113, 113, 116, 118, 119, 119, 120, 122, 122, 123, 125, 127, 127, 130, 130, 132, 136, 137, 138, 138, 139, 141, 142, 144, 148, 148, 151, 152, 159, 162, 163, 164, 165, 168, 168, 171, 173, 174, 175, 175, 176, 177, 179, 182, 182, 183, 183, 189, 191, 193, 194, 195, 198, 198, 199, 200, 201, 203, 208, 210, 211, 214, 215, 219, 219, 222, 223, 226, 234, 234, 241, 242, 244, 244, 251, 254, 260, 261, 263, 263, 264, 265, 268, 270, 281, 282, 282, 287 (×2), 290, 291, 296, 297, 298, 298, 300, 301, 302, 303, 306, 307, 309, 311, 315, 315, 316, 320, 320, 321, 327, 327, 329, 330, 332, 336, 338, 339, 340, 341, 341, 346, 346, 349, 350, 354, 357, 358, 360, 361, 362, 363, 363, 365, 367, 367, 368, 369, 371, 372, 375, 376, 376, 377, 380, 382, 383, 384, 385, 387, 387, 387, 388, 393, 393, 395, 395, 397, 397, 404, 418, 420, 422, 423, 440, 442, 462, 462, 465, 502, 506, 522, 578, 580, 600, 602, 707, 708, 715, 720, 723, 728, 728, 733, 734, 735, 736, 740, 746, 754, 755, 758, 758, 759, 761, 762, 763, 763, 770, 770, 771, 777, 780, 780, 781, 785, 795, 797, 799, 800, 808, 809, 810, 821, 824, 828, 835, 843, 852, 859, 869, 879, 888, 889, 893, 894, 894, 896, 898, 899, 901, 902, 903, 906, 907, 916, 917, 918, 920 and 922 cm⁻¹. That is without the field of a longitudinal wave, with which the highest is 925 cm⁻¹. No mode elsewhere is higher.", "On the zone's boundary, where a wave doubles the cell, the lowest mode at each point is 35 cm⁻¹ at q = (1/2, 1/2, 0). The softest has 86% of its kinetic energy on Bi. Bi moves furthest. Here q is in the reciprocal axes of the conventional cell.", "Branches, with each element's share of their kinetic energy: 232 from 0 to 405 cm⁻¹ (63% O, 21% Bi, 16% Mo); 4 from 418 to 426 cm⁻¹ (98% O); 8 from 440 to 522 cm⁻¹ (94% O); 4 from 577 to 602 cm⁻¹ (97% O); 64 from 707 to 925 cm⁻¹ (84% O, 16% Mo). The widest gap between them spans 105 cm⁻¹. The lowest gap runs from 405 to 418 cm⁻¹, and the frequency of its upper edge is 1.03 times that of its lower edge.", "The mean frequency is 341 cm⁻¹. By element it is 91 for Bi, 280 for Mo and 411 for O. At 298 K the root-mean-square displacement along one axis, averaged over all directions, is 0.101 Å for Bi, 0.095 Å for Mo and 0.121 Å for O.", "The zero-point energy is 63.5 meV per atom, and the vibrational free energy, with it, is 24 meV per atom at 298 K, −79 at 600 K and −272 at 1000 K. At 298 K the entropy is 24.9 and the heat capacity at constant volume 19.3 J/(K·mol of atoms), which is 77% of 3R. These leave out anharmonicity and thermal expansion.", "Along (ζ, 0, 0), ζ = 0: 0 (×3), 35, 37, 38, 40, 42, 43, 44, 44, 46, 46, 50, 51, 52, 52, …, 916, 917, 918, 922, 922; ζ = 1/4*: 16, 19, 30, 31, 34, 35, 36, 39, 39, 41, 42, 43, 46, 48, 48, …, 915, 916, 917, 921, 924; ζ = 1/2*: 25, 26, 27, 28, 31, 32, 33, 35, 38, 39, 44, 45, 46, 46, 51, …, 914, 915, 917, 920, 925.", "Along (0, ζ, 0), ζ = 0: 0 (×3), 35, 37, 38, 41, 42, 43, 44, 44, 46, 46, 47, 51, 52, 52, …, 916, 918, 919, 920, 923; ζ = 1/4*: 14, 18, 28, 35, 36, 38, 40, 42, 42, 45, 46, 46, 47, 48, 50 (×2), …, 914, 918, 919, 919, 921; ζ = 1/2*: 29 (×2), 32 (×2), 37 (×2), 40 (×2), 43 (×2), 47 (×2), 48 (×2), 51 (×2), 53 (×2), 55 (×2), 58 (×2), 60 (×2), 62 (×2), 63 (×2), 64 (×2), …, 904 (×2), 907 (×2), 910 (×2), 918 (×2), 919 (×2).", "Along (0, 0, ζ), ζ = 0: 0 (×3), 35, 37, 38, 40, 42, 43, 44, 44, 46, 46, 47, 51, 52, 52, …, 916, 917, 918, 922, 925; ζ = 1/4*: 12, 13, 26, 35, 35, 36, 38, 41, 41, 42, 45, 47, 47, 47, 50, …, 916, 916, 918, 922, 924; ζ = 1/2*: 24 (×2), 26 (×2), 36 (×2), 38 (×2), 43 (×2), 47 (×2), 49 (×2), 51 (×2), 52 (×2), 56 (×2), 58 (×2), 61 (×2), 62 (×2), 63 (×2), 67 (×2), …, 900 (×2), 906 (×2), 913 (×2), 917 (×2), 923 (×2)."]}, "run_times": {"this_calculation": ["r²SCAN single point, 235 runs: from 1.7 min (104 atoms, 16 k-points) to 14 min (208 atoms, 2×2×2 k-mesh) on 16 vCPUs, summing to 14 h.", "r²SCAN DFPT permittivity and Born charges with their ground state (104 atoms, 8 k-points, further k-points of its own for the field's response): 3.8 min on 16 vCPUs (Intel Xeon).", "phonopy, phonon spectrum and thermal properties from given force constants (104 atoms): 36 s on 4 vCPUs (AMD EPYC).", "phonopy, phonon dispersion from given force constants (104 atoms): 4 s on 4 vCPUs (AMD EPYC).", "Together these used 224 vCPU-hours."]}}